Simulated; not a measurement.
{"formula": "K2U2TiSe6", "space_group": "C2/m", "property": "magnetic ground state among collinear orders", "method": {"name": "r²SCAN+rVV10", "program": "dft", "known_error": "On compounds of Ce, Yb and the actinides in our tests, it told rightly whether a magnet has a net moment or is an antiferromagnet in 29 of 41, and gave moments to 30 of 43 that have no magnetic order. Its competing phases and elements may have used any of our builds. Put on one zero, their energies agreed within 0.13 meV per atom in nine of ten, but about one magnetic run in fifty ended in another state."}, "notes": ["The moments are spins alone, and a site's is that within a sphere whose radius is about 0.4 of its atom's shortest bond.", "A label such as Se1 counts that element's sites, in the structure's order.", "The values with spin–orbit coupling rest on a further run, with no atom moved and the spins started along c. All the others leave it out. A small change in an actinide's spin doesn't show that the coupling matters little.", "The polarisation is averaged over about 0.1 eV.", "A partly filled 5f shell has several states in r²SCAN, and a calculation can end in one that is up to 0.1 eV per atom above the lowest, with another gap and another ranking of the magnetic orders.", "The moments on uranium are the spins alone, without the orbital moment, which opposes the spin and is usually as large or larger. The real moments on uranium, and their order, may be quite different, or they may vanish.", "Without a U, r²SCAN+rVV10 can turn an insulating sulfide or selenide with moments into a metal, as r²SCAN did GaV₄S₈ in our tests, though most such metals had no gap in HSE06 either.", "r²SCAN+rVV10 can give a metal moments that are too large, or that the real one lacks, and can choose the wrong order."], "caution": "Some of these results are doubtful; see the notes after them.", "structure": {"cell": {"a": 7.069, "b": 12.091, "c": 8.061, "beta": 107.34}, "sites": [["K", "4g", 0, 0.1706, 0], ["U", "4h", 0, 0.3332, 0.5], ["Ti", "2c", 0, 0, 0.5], ["Se", "4i", 0.2457, 0, 0.3007], ["Se", "8j", 0.228, 0.1576, 0.7016]], "relaxed_in": "r²SCAN+rVV10", "starting_structure": "a calculated one from the Alexandria database"}, "values": {"magnetic_order": "ferromagnetic", "kind_of_order_is_decided_in_this_method": false, "net_moment_μB_per_formula_unit": 6.0, "magnetisation_T": 0.21, "site_moments_μB": {"U": 2.27, "Ti": 1.04, "Se1": -0.07, "Se2": -0.07}, "spin_polarisation_at_fermi_level_percent": 100, "whole_band_gap_of_the_insulating_spin_eV": 2.52, "with_spin_orbit": {"sizes_of_spin_moments_μB": {"U": 2.12, "Ti": 1.08}, "net_spin_moment_μB_per_formula_unit": 5.78}, "without_it_on_the_same_k_points": {"sizes_of_spin_moments_μB": {"U": 2.27, "Ti": 1.04}, "net_spin_moment_μB_per_formula_unit": 6.0}, "list_of_orders": [{"order": "spins opposed in none of the Ti–U pairs at 4.03 Å, none of the U–U pairs at 4.03 Å, none at 4.07 Å and all at 8.03 Å", "energy_meV_per_magnetic_atom": 0.0}, {"order": "parallel spins", "energy_meV_per_magnetic_atom": 0}, {"order": "spins opposed in none of the Ti–U pairs at 4.03 Å, none of the U–U pairs at 4.03 Å, half at 4.07 Å and none at 8.03 Å", "energy_meV_per_magnetic_atom": 39}, {"order": "spins opposed in all of the Ti–U pairs at 4.03 Å, none of the U–U pairs at 4.03 Å, all at 4.07 Å and none at 8.03 Å", "energy_meV_per_magnetic_atom": 69}, {"order": "Ti opposed to U (spins opposed in all of the Ti–U pairs at 4.03 Å, none of the U–U pairs at 4.03 Å, none at 4.07 Å and none at 8.03 Å) (0.7 μB on Ti)", "energy_meV_per_magnetic_atom": 75}]}, "ground_state": {"method": "r²SCAN+rVV10", "program": "dft", "energy_above_hull_meV_per_atom": 33}, "notes_on_the_results": {"notes": ["By their coarse meshes of k-points, the list's energies can be several meV off.", "The magnetic order is undecided, since the lowest states are too close to rank with confidence. One of them has opposed spins and no net moment, and the values are for another.", "This is the lowest state found from 13 collinear starts. The list's distances and energies, per U or Ti atom, are from rougher runs with fewer k-points, on the structure relaxed from parallel spins. With the full k-points, and relaxed only where that promised a gain, the best other state lies 0.2 meV per U or Ti atom higher. The list leaves out further states, from +61 up.", "It is a half-metal, with its gap in the minority spin. r²SCAN puts the filled 5f levels of uranium too high and the empty ones too low, which can close a gap, and then makes its magnetic order and spin polarisation unreliable."]}}